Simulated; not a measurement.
{"formula": "LiCl", "space_group": "Fm-3m", "property": "the electronic and static permittivities, Born charges and optical vibrations at Γ", "method": {"name": "the dielectric response, starting from the crystal as relaxed in HSE06+D3", "program": "our DFT code", "run_in": "HSE06+D3", "as_run": ["Our DFT code calculated the response to a field and the vibrations at Γ by perturbation theory in HSE06+D3, for the relaxed crystal."], "by_quantity": ["birefringence: HSE06+D3, of the electrons alone, at long wavelengths; in size", "refractive index: HSE06+D3, of the electrons alone, at long wavelengths"], "in_general": "Perturbation theory gives the electronic permittivity and, except in most magnets, the Born charges. Where it can't take the ground state's functional, another stands in. Harmonic vibrations give the ions' part. Against measurements, r²SCAN's electronic permittivity was typically 5% off (HSE06's 2%), at worst 31% high or 66% low, and the top frequency 3%. Across 120 crystals, r²SCAN's static permittivity was typically 4% off below 20, and 21% above. Our DFT code gives the electrons' response and force constants. A repeat uses VASP. Our own scripts take slopes where runs give only forces or Berry phases, impose symmetry and sum rules, find the modes, and apply Gonze and Lee's formulas."}, "notes": ["Our DFT code calculated the response to a field and the vibrations at Γ by perturbation theory in HSE06+D3, for the relaxed crystal."], "values": {"electronic_permittivity": 2.92, "static_permittivity": 10.4, "refractive_index": 1.71, "birefringence": 0, "lowest_optical_vibration_at_Γ_in_cm⁻¹": 224, "highest_vibration_at_Γ_without_the_longitudinal_shift_in_cm⁻¹": 224, "highest_vibration_at_Γ_with_the_longitudinal_shift_in_cm⁻¹": 423}, "structure": {"cell": {"a": 4.996}, "sites": [["Li", "4a", 0, 0, 0], ["Cl", "4b", 0.5, 0.5, 0.5]], "relaxed_in": "HSE06+D3", "starting_structure": "a measured one from the Crystallography Open Database"}, "notes_on_the_results": {"notes": ["Electronic permittivity ε∞, with the ions held: 2.92. Well below the gap and above the vibrations, the mean gives a refractive index of 1.710.", "Born charges in e, as means over directions: Li +1.17, Cl −1.17.", "Static permittivity, with the ions free and the cell held: 10.4. The ions' part comes from the vibration at 224 cm⁻¹, whose kinetic energy is 84% Li and 16% Cl.", "Optical vibrations at Γ, without the longitudinal shift, in cm⁻¹: 224* (×3). Those marked * are infrared-active. With the field that a long polar wave brings, the highest frequency in any direction is 423 cm⁻¹."]}, "run_times": {"this_calculation": ["Our DFT code, HSE06+D3 DFPT Γ-point phonons with their ground state (2 atoms, 7×7×7 k-mesh): 12 s on 16 vCPUs (Intel Xeon).", "Our DFT code, HSE06 single point (2 atoms, 4×4×4 k-mesh): 1 s on 16 vCPUs (Intel Xeon).", "Our DFT code, HSE06 DFPT permittivity and Born charges with their ground state (2 atoms, 4×4×4 k-mesh, 4×4×4 k-mesh for the field's response in a reduced basis, 4×4×4 k-mesh for the exact exchange in that response): 51 s on 16 vCPUs (Intel Xeon).", "Together these used 17 vCPU-minutes."]}}